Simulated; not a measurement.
{"formula": "KAu(SeO4)2", "space_group": "C2/m", "property": "electric field gradients and quadrupole couplings", "method": {"name": "r²SCAN", "program": "dft", "known_error": "These runs use's own PAW data, which differ from the ground state's."}, "notes": ["The gradients are for atoms at rest. Vzz is the tensor's principal value of largest size. A coupling is the size of eQVzz/h, for the isotope's tabulated quadrupole moment Q (Stone, IAEA, INDC(NDS)-0833, 2021). A site's number counts its element's sites in the structure's order.", "Spin–orbit coupling is left out, which can move the gradients at and beside Au. In our tests it moved some heavy elements' by next to nothing, and Bi's in Bi₂Se₃ by over half.", "The remaining notes are on the crystal's structure and ground state.", "In our tests on compounds of Rh, Ir, Pd, Pt or Au with oxygen or a halogen, the gap in r²SCAN was typically 30 to 50% narrower than HSE06's, which may itself be too wide."], "caution": "Some of these results are doubtful; see the notes after them.", "values": {"sites": {"K": {"Vzz_1e21_V_per_m2": 2.16, "asymmetry": 0.38, "isotope": "39K", "quadrupole_coupling_size_MHz": 3.15, "highest_NQR_line_MHz": 1.61}, "Au": {"Vzz_1e21_V_per_m2": -5.31, "asymmetry": 0.42, "Vzz_axis": "at 65° to its shortest bond (to O)", "isotope": "197Au", "quadrupole_coupling_size_MHz": 70.3, "highest_NQR_line_MHz": 36.1}, "Se": {"Vzz_1e21_V_per_m2": -12.0, "asymmetry": 0.47}, "O1": {"Vzz_1e21_V_per_m2": 17.9, "asymmetry": 0.07, "isotope": "17O", "quadrupole_coupling_size_MHz": 11.1, "highest_NQR_line_MHz": 3.32}, "O2": {"Vzz_1e21_V_per_m2": 18.2, "asymmetry": 0.0, "isotope": "17O", "quadrupole_coupling_size_MHz": 11.3, "highest_NQR_line_MHz": 3.38}, "O3": {"Vzz_1e21_V_per_m2": 16.4, "asymmetry": 0.97, "isotope": "17O", "quadrupole_coupling_size_MHz": 10.2, "highest_NQR_line_MHz": 2.7}}}, "structure": {"cell": {"a": 10.766, "b": 5.249, "c": 7.172, "beta": 117.15}, "sites": [["K", "2a", 0, 0, 0], ["Au", "2d", 0, 0.5, 0.5], ["Se", "4i", 0.2009, 0, 0.6613], ["O", "4i", 0.1717, 0, 0.4201], ["O", "4i", 0.3601, 0, 0.8408], ["O", "8j", 0.1194, 0.2485, 0.7164]], "relaxed_in": "r²SCAN", "starting_structure": "a calculated one, made by putting other elements into a structure from the Materials Project or the Crystallography Open Database and relaxing it with the learned potential PET-OMat"}, "ground_state": {"method": "r²SCAN", "program": "dft", "energy_above_hull_meV_per_atom": 0, "magnetic_order": "none"}, "notes_on_the_results": {"notes": ["By Löwdin's projections in the DFT code, Au's d orbitals hold 8.96 electrons, and dxy + dx²−y² − (dxz + dyz)/2 − dz² is −0.36, with z along the axis of Vzz. These counts move charge from anions to cations, so they compare only between sites with like neighbours, and to about 0.03 electron. A positive imbalance makes Vzz more positive, but uneven p orbitals, which aren't counted, often outweigh it.", "The gradient at Au is less sure than the known error says. Those of linear gold(I) were 11 to 38% too small, and those of square-planar gold(III) up to 1.9 mm/s off, most of all where the measured one is near zero.", "Where the asymmetry is near 1, Vzz's sign and axis say little."]}, "run_times": {"this_property": ["r²SCAN single point with electric field gradients (12 atoms, 240 k-points): 26 s on 4 vCPUs (Intel Xeon).", "r²SCAN single point (12 atoms, 240 k-points): 23 s on 4 vCPUs (Intel Xeon).", "Together these used 3.3 vCPU-minutes."]}}